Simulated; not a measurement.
{"formula": "MgHg2CdTe4", "space_group": "I-42m", "property": "phonon spectrum", "method": {"name": "harmonic phonons by finite displacements in r²SCAN+rVV10", "program": "The DFT code for the forces and phonopy 4.13 for the interpolation, with our own scripts for the force constants and sums", "known_error": "In our tests of r²SCAN on insulators without moments, the highest optical frequency at Γ, without any longitudinal shift, was typically 1.3% from the measured one (91 crystals) and the entropy at 298 K 1.2% (62), with nine in ten within about 6 and 4%, but one soft polar mode was 30% too low."}, "notes": ["The force constants are from frozen waves at 4 distinct wavevectors, on a superlattice that is at least 13 Å across.", "The LO–TO splitting is from Born charges and ε∞ found by perturbation theory with r²SCAN.", "The optical frequencies at Γ are without the shift of the longitudinal modes.", "The sums over the modes are given whether or not the crystal survives to each temperature, and leave out anharmonicity and thermal expansion.", "An instability between the calculated wavevectors could be missed, as could a weak one to a uniform strain.", "The Debye temperature is that of a Debye spectrum with the same mean frequency, and can lie far from the usual one, which rests on the sound waves.", "The dispersion's lines are in the reciprocal axes of the conventional cell, and run from Γ up to the wave that doubles the primitive cell. A point with * is interpolated, which is least sure for the lowest branches, and can make a real mode imaginary. At ζ = 0 the longitudinal modes have their shift for that direction.", "Wavevectors q are in the reciprocal axes of the conventional cell.", "The values leave out spin–orbit coupling.", "The remaining notes are on the crystal's structure and ground state.", "The ground state's two gaps alone don't show whether spin–orbit coupling has inverted the bands.", "Without spin–orbit coupling, a narrow gap in r²SCAN+rVV10 of a compound of Sb, Te, Hg or Tl can be too wide as well as too narrow.", "With spin–orbit coupling a gap in r²SCAN+rVV10 is usually too narrow, unless the bands are inverted, so it needn't be nearer the real one than the gap without."], "structure": {"cell": {"a": 6.513, "c": 12.954}, "sites": [["Mg", "2a", 0, 0, 0], ["Hg", "4d", 0, 0.5, 0.25], ["Cd", "2b", 0, 0, 0.5], ["Te", "8i", 0.2475, 0.2475, 0.1231]], "relaxed_in": "r²SCAN+rVV10", "starting_structure": "a calculated one from the Alexandria database"}, "values": {"has_imaginary_modes": false, "highest_frequency_cm-1": 260, "optical_frequencies_at_gamma_cm-1": [21, 23, 23, 40, 40, 51, 102, 109, 109, 120, 121, 121, 121, 128, 141, 144, 146, 146, 248, 248, 250], "highest_longitudinal_frequency_at_gamma_cm-1": 260, "frequencies_at_zone_boundary_cm-1": {"q = (0, 0, 1)": [11, 21, 21, 24, 24, 38, 38, 40, 59, 87, 114, 114, 120, 120, 128, 128, 131, 134, 145, 145, 150, 251, 251, 259], "q = (1/2, 1/2, 0)": [17, 20, 21, 26, 29, 35, 36, 44, 83, 97, 97, 103, 119, 120, 125, 129, 134, 138, 144, 146, 148, 249, 252, 254], "q = (1/2, 0, 1/2)": [23, 25, 28, 29, 31, 35, 48, 52, 72, 86, 101, 102, 121, 123, 126, 126, 135, 137, 142, 149, 150, 244, 252, 255]}, "dispersion_cm-1": {"(ζ, 0, 0)": {"ζ = 0": [0, 0, 0, 21, 23, 26, 40, 41, 51, 102, 109, 111, 120, 121, 121, 128, 133, 141, 144, 146, 149, 248, 250, 256], "ζ = 1/4*": [16, 19, 22, 25, 33, 35, 38, 42, 52, 101, 102, 105, 121, 123, 123, 126, 137, 140, 141, 148, 149, 246, 250, 256], "ζ = 1/2*": [23, 23, 28, 29, 31, 35, 47, 54, 70, 89, 96, 106, 121, 123, 123, 127, 137, 138, 140, 150, 151, 245, 252, 255], "ζ = 3/4*": [17, 26, 26, 27, 29, 35, 43, 47, 66, 88, 103, 111, 121, 122, 124, 130, 132, 134, 144, 149, 150, 251, 253, 254], "ζ = 1": [11, 21, 21, 24, 24, 38, 38, 40, 59, 87, 114, 114, 120, 120, 128, 128, 131, 134, 145, 145, 150, 251, 251, 259]}, "(ζ, ζ, 0)": {"ζ = 0": [0, 0, 0, 21, 23, 26, 40, 41, 51, 102, 109, 111, 120, 121, 121, 128, 133, 141, 144, 146, 149, 248, 250, 256], "ζ = 1/8*": [12, 15, 19, 24, 26, 32, 38, 41, 52, 102, 105, 107, 120, 122, 124, 127, 136, 140, 143, 146, 151, 248, 249, 256], "ζ = 1/4*": [18, 19, 26, 29, 33, 34, 37, 48, 58, 96, 103, 104, 120, 122, 122, 130, 137, 137, 143, 146, 151, 247, 251, 254], "ζ = 3/8*": [19, 21, 23, 28, 31, 35, 39, 43, 75, 93, 102, 102, 120, 120, 123, 132, 132, 138, 144, 146, 149, 249, 252, 253], "ζ = 1/2": [17, 20, 21, 26, 29, 35, 36, 44, 83, 97, 97, 103, 119, 120, 125, 129, 134, 138, 144, 146, 148, 249, 252, 254]}, "(0, 0, ζ)": {"ζ = 0": [0, 0, 0, 21, 23, 23, 40, 40, 52, 109, 109, 112, 120, 121, 121, 121, 128, 141, 146, 146, 153, 248, 248, 260], "ζ = 1/4*": [8, 8, 19, 20, 25, 25, 39, 39, 50, 108, 110, 110, 121, 121, 121, 122, 130, 140, 146, 146, 153, 249, 249, 260], "ζ = 1/2*": [15, 15, 17, 28, 28, 35, 35, 36, 47, 101, 112, 112, 121, 121, 123, 124, 132, 138, 146, 146, 152, 250, 250, 260], "ζ = 3/4*": [13, 20, 20, 26, 26, 37, 37, 41, 52, 92, 113, 113, 120, 120, 126, 127, 133, 134, 145, 145, 151, 251, 251, 259], "ζ = 1": [11, 21, 21, 24, 24, 38, 38, 40, 59, 87, 114, 114, 120, 120, 128, 128, 131, 134, 145, 145, 150, 251, 251, 259]}}, "density_of_states": {"bin_width_cm-1": 20, "percent_of_modes": [3, 24, 7, 3, 6, 7, 24, 13, 0, 0, 0, 0, 12]}, "mean_frequency_cm-1": 107, "mean_frequency_by_element_cm-1": {"Mg": 228, "Hg": 58, "Cd": 94, "Te": 105}, "debye_temperature_of_the_mean_frequency_K": 206, "widest_gap_cm-1": 91, "branch_groups": [{"branches": 21, "range_cm-1": [0, 153], "kinetic_energy_percent": {"Te": 55, "Hg": 29, "Cd": 14}}, {"branches": 3, "range_cm-1": [244, 260], "kinetic_energy_percent": {"Mg": 87, "Te": 12}}], "zero_point_energy_meV_per_atom": 19.9, "vibrational_free_energy_meV_per_atom": {"50 K": 17, "100 K": 8, "200 K": -26, "298 K": -70, "600 K": -252, "1000 K": -553}, "vibrational_entropy_J_per_K_mol_atoms": {"50 K": 12.3, "100 K": 23.9, "200 K": 39.0, "298 K": 48.5, "600 K": 65.7, "1000 K": 78.4}, "isochoric_heat_capacity_J_per_K_mol_atoms": {"50 K": 13.4, "100 K": 19.8, "200 K": 23.3, "298 K": 24.2, "600 K": 24.7, "1000 K": 24.9}, "isochoric_specific_heat_at_298_K_J_per_g_K": 0.185, "mean_on_site_force_constant_N_per_m": {"Mg": 80, "Hg": 62, "Cd": 76, "Te": 101}, "rms_displacement_along_one_axis_at_298_K_Å": {"Mg": 0.153, "Hg": 0.196, "Cd": 0.165, "Te": 0.144}, "rms_displacement_along_one_axis_at_0_K_Å": {"Mg": 0.064, "Hg": 0.049, "Cd": 0.05, "Te": 0.044}, "rms_displacement_by_axis_at_298_K_Å": {"Mg": {"c": 0.15, "perpendicular to c": 0.154}, "Hg": {"c": 0.209, "perpendicular to c": 0.189}, "Cd": {"c": 0.159, "perpendicular to c": 0.168}, "Te": {"c": 0.14, "perpendicular to c": 0.146}}}, "ground_state": {"method": "r²SCAN+rVV10", "program": "dft", "energy_above_hull_meV_per_atom": 11, "magnetic_order": "none"}, "notes_on_the_results": {"notes": ["The zone's boundary is listed only where a wave doubles the cell. The softest mode there has 78% of its kinetic energy on Hg and 22% on Te. Hg moves furthest."]}, "run_times": {"this_property": ["r²SCAN+rVV10 single point (8 atoms, 256 k-points): 27 s on 4 vCPUs (AMD EPYC).", "r²SCAN+rVV10 single point, 34 runs: from 19 s to 83 s (both of those: 8 atoms, 256 k-points) on 16 vCPUs, summing to 25 min.", "r²SCAN DFPT permittivity and Born charges with their ground state (8 atoms, 147 k-points, further k-points of its own for the field's response): 44 s on 16 vCPUs (AMD EPYC).", "phonopy, phonon spectrum and thermal properties from given force constants (8 atoms): 2 s on 4 vCPUs (AMD EPYC).", "phonopy, phonon density of states from given force constants (8 atoms): 2 s on 4 vCPUs (AMD EPYC).", "phonopy, phonon dispersion from given force constants (8 atoms): 1 s on 4 vCPUs (AMD EPYC).", "Together these used 7.0 vCPU-hours."]}}